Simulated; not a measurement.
{"film": "amorphous In–Ga–Zn oxide (In:Ga:Zn = 3:1:2)", "defect": "an oxygen vacancy", "method": "Plane-wave PAW DFT in VASP 6.6.1, with the potentials In_d, Ga_d_GW, Zn, O and H, at 450 eV, in a periodic amorphous cell of about 72 metal atoms, made self-consistent at the one k-point (¼, ¼, ¼). Each run begins with a rough one in PBEsol, which in a charged cell gives a BRMIX warning, as it starts from neutral atoms. Every run is a single point at a structure that r²SCAN relaxed in our DFT code, in a cell that a learned potential had quenched. A defect's structure is a minimum from a search about one site. It needn't be the lowest there, nor its charge the stable one. The cell has one defect for about 100 O, and a uniform background cancels any charge. Its O are matched to the perfect film's by the least movement, which also names any vacant site, and a distance from the defect is from the nearest of that site and its H. r²SCAN and LAK are meta-GGAs, and HSE06 is a screened hybrid. A hyperfine coupling, as ESR or ENDOR sees it, is between the cell's one unpaired electron and a nucleus, with the atoms at rest, scalar relativity and no spin–orbit coupling. It has an isotropic (Fermi contact) part and a dipolar one, and its principal values include both. The core's polarisation is included for O, and left out for the metals. The nuclear g-factors are 5.586 for ¹H, −0.758 for ¹⁷O, 1.231 for ¹¹⁵In, 1.344 for ⁶⁹Ga and 0.350 for ⁶⁷Zn, from PySCF's table. An atom's spin is that within its own sphere, so the atoms' spins add up to less than one, and H's small sphere holds only about 37% of a neutral H atom's. The spread is the share of the atoms over which the spin lies, by the participation ratio of their spins' sizes. The pattern's standard deviation is that in field of all the ESR lines together, resolved splittings included, from the couplings of all the cell's In, Ga and H, taken as those isotopes, over all directions, at a g of 2 and in a much greater field. It isn't one line's width, and where one nucleus gives most of it, ESR may see separate lines. In, Ga and Zn count as bonded to O within 2.65, 2.35 and 2.5 Å, and to H within 2.45, 2.2 and 2.25, and H to O within 1.3.", "film's_making": "The film is modelled by 7 cubic, periodic and stoichiometric cells of 168 atoms, with no surface and no hydrogen of their own. A learned potential cooled each from a melt, at 10 K/ps from 1,900 to 700 K, at no pressure. 1 more of this film's cells was dropped for beginning to crystallise. r²SCAN relaxed the cells to zero pressure, though a cube keeps a shear stress of about 1 GPa, and aged them: it put a vacancy (neutral, and +2) or a proton at each O, or a hydride beside each metal atom, relaxed, undid that and relaxed again, and kept any form that was over 0.04 eV lower with no O–O or metal–metal bond. A wider search can still find lower ones. A sputtered or ALD film isn't made so, and its structure may differ.", "known_errors": "Such a form is almost never the stable one, and many sites have none. Of about 2,100, 99% lay over the mean of the two neighbouring charges in HSE06, and a neutral H atom by 1.7 to 3.2 eV. In eight small radicals in r²SCAN, each element's largest principal values were on average within 3% of those of PySCF with all electrons. In another, whose spin lies in a p orbital of O, r²SCAN's isotropic part there was 50% too large, and HSE06's 4%. At a Zn with spin in its d shell, the core's term that is left out can exceed the isotropic coupling. In six defects' cells in r²SCAN, four k-points moved the largest isotropic coupling by at most 3%, though in three the gap closed, so a larger cell, which wasn't tried, might not hold the electron so. LAK's and HSE06's values are at r²SCAN's structure, and would differ at their own. No second code has repeated a film.", "lab_check": "Against the largest principal values at ten nuclei, of interstitial Zn in ZnSe, H in CaF₂, muonium in MgO and the radicals ZnH, GaO and InO, HSE06's median miss was 5%, with eight within 30%, which passes our bars of 15% and three quarters. r²SCAN's was 5%, and LAK's 6%. But the only Ga and In among them, in GaO and InO, were 46 and 68% too small in HSE06, 30 and 44% in r²SCAN, and 10 and 12% in LAK. We found no measured coupling of a vacancy, or in a film.", "series": "Hyperfine couplings: oxygen vacancies in amorphous In–Ga–Zn oxide (In:Ga:Zn = 3:1:2)", "cell": {"name": "cell 1, site 154", "atoms_with_no_defect": "In36 Ga12 Zn24 O96", "side_Å": 12.97, "film's_density_g/cm³": 6.19}, "charge": "+1", "metals_about_the_vacant_site_in_the_perfect_film": "InGaZn2", "about_this_form": ["A wider search in r²SCAN has since found a lower form at this site and charge.", "The perfect film here is a lower form of the cell, to which the search for this defect led."], "electrons": "one more than O²⁻, OH⁻, H⁻ and H₂ need", "spin's_spread": {"r²SCAN": 0.075, "LAK": 0.073, "HSE06": 0.064}, "atom_with_the_most_spin_in_its_sphere": {"r²SCAN": "O 74", "LAK": "O 74", "HSE06": "Ga 41"}, "nuclei,_which_are_any_H_and_the_atoms_with_the_most_spin_or_contact_density": [{"nucleus": "¹⁷O of atom 74", "neighbours_(and_how_many_O_each_metal_has)": "Ga at 1.80 Å (3 O), Zn at 1.98 Å (4 O), In at 2.12 Å (5 O)", "from_the_defect_Å": 2.98, "in_the_perfect_film": "Ga at 1.85 Å (4 O), Zn at 1.97 Å (4 O), In at 2.12 Å (5 O)", "moved_from_there_Å": 0.36, "spin_in_s,_p_and_d": {"r²SCAN": "0.006 0.083 0.000", "LAK": "0.006 0.086 0.000", "HSE06": "0.007 0.079 0.000"}, "isotropic_coupling_MHz": {"r²SCAN": -51.8, "LAK": -55.0, "HSE06": -52.5}, "principal_values_MHz": {"r²SCAN": [-34.9, -35.6, -84.8], "LAK": [-38.6, -39.2, -87.3], "HSE06": [-35.8, -36.5, -85.1]}}, {"nucleus": "⁶⁹Ga of atom 41", "neighbours": "O at 1.80, 1.81 and 1.84 Å; nearest metal Zn at 3.02 Å", "from_the_defect_Å": 2.02, "in_the_perfect_film": "O at 1.85, 1.85, 1.87 and 1.89 Å; nearest metal Ga at 3.13 Å", "moved_from_there_Å": 0.36, "spin_in_s,_p_and_d": {"r²SCAN": "0.029 0.045 0.011", "LAK": "0.027 0.043 0.011", "HSE06": "0.029 0.048 0.012"}, "isotropic_coupling_MHz": {"r²SCAN": 542, "LAK": 532, "HSE06": 541}, "principal_values_MHz": {"r²SCAN": [507, 508, 610], "LAK": [494, 494, 608], "HSE06": [505, 506, 613]}}, {"nucleus": "⁶⁷Zn of atom 68", "neighbours": "O at 1.88, 1.98 and 2.04 Å; nearest metal In at 2.95 Å", "from_the_defect_Å": 2.06, "in_the_perfect_film": "O at 1.88, 1.98, 1.99 and 2.11 Å; nearest metal Zn at 2.96 Å", "moved_from_there_Å": 0.23, "spin_in_s,_p_and_d": {"r²SCAN": "0.039 0.040 0.002", "LAK": "0.039 0.042 0.003", "HSE06": "0.042 0.042 0.002"}, "isotropic_coupling_MHz": {"r²SCAN": 176, "LAK": 169, "HSE06": 180}, "principal_values_MHz": {"r²SCAN": [168, 170, 189], "LAK": [160, 163, 184], "HSE06": [172, 174, 195]}}, {"nucleus": "⁶⁷Zn of atom 52", "neighbours": "O at 1.87, 1.93 and 2.01 Å; nearest metal Zn at 3.00 Å", "from_the_defect_Å": 2.25, "in_the_perfect_film": "O at 1.89, 2.00, 2.03 and 2.05 Å; nearest metal Zn at 2.96 Å", "moved_from_there_Å": 0.25, "spin_in_s,_p_and_d": {"r²SCAN": "0.006 0.017 0.012", "LAK": "0.004 0.016 0.013", "HSE06": "0.008 0.018 0.010"}, "isotropic_coupling_MHz": {"r²SCAN": 27.5, "LAK": 17.1, "HSE06": 32.6}, "principal_values_MHz": {"r²SCAN": [21.9, 24.1, 36.4], "LAK": [10.9, 13.4, 27.0], "HSE06": [27.0, 29.0, 41.7]}}, {"nucleus": "¹⁷O of atom 76", "neighbours_(and_how_many_O_each_metal_has)": "Zn at 1.87 Å (3 O), Zn at 1.97 Å (4 O), In at 2.14 Å (6 O)", "from_the_defect_Å": 3.0, "in_the_perfect_film": "Zn at 1.89 Å (4 O), Zn at 1.96 Å (4 O), In at 2.08 Å (6 O)", "moved_from_there_Å": 0.28, "spin_in_s,_p_and_d": {"r²SCAN": "0.002 0.027 0.000", "LAK": "0.002 0.031 0.000", "HSE06": "0.002 0.023 0.000"}, "isotropic_coupling_MHz": {"r²SCAN": -13.0, "LAK": -14.3, "HSE06": -12.6}, "principal_values_MHz": {"r²SCAN": [-7.5, -7.7, -23.8], "LAK": [-8.4, -8.7, -25.7], "HSE06": [-7.8, -7.9, -22.0]}}, {"nucleus": "¹¹⁵In of atom 7", "neighbours": "O at 2.09, 2.10, 2.13, 2.14 and 2.16 Å; nearest metal Zn at 3.28 Å", "from_the_defect_Å": 5.2, "in_the_perfect_film": "O at 2.10, 2.10, 2.12, 2.12 and 2.15 Å; nearest metal Zn at 3.26 Å", "moved_from_there_Å": 0.07, "spin_in_s,_p_and_d": {"r²SCAN": "0.002 0.001 0.001", "LAK": "0.002 0.001 0.001", "HSE06": "0.002 0.001 0.000"}, "isotropic_coupling_MHz": {"r²SCAN": 56.5, "LAK": 46.5, "HSE06": 47.4}, "principal_values_MHz": {"r²SCAN": [55.2, 55.6, 58.6], "LAK": [45.0, 45.4, 49.0], "HSE06": [46.2, 46.5, 49.6]}}], "ESR_pattern's_standard_deviation_mT": {"whole": {"r²SCAN": 24.2, "LAK": 22.7, "HSE06": 23.8}, "without_the_nucleus_that_adds_most": {"r²SCAN": 10.7, "LAK": 7.7, "HSE06": 9.7}}, "run_times": ["r²SCAN single point with spin, and hyperfine couplings, in VASP (167 atoms): 2,253 s on 16 vCPUs (AMD EPYC).", "LAK single point with spin, and hyperfine couplings, in VASP (167 atoms): 1,339 s on 16 vCPUs (Intel Xeon).", "HSE06 single point with spin, and hyperfine couplings, in VASP (167 atoms): 3,184 s on 32 vCPUs (Intel Xeon)."]}